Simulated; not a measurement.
{"formula": "Cu2SnF8", "space_group": "C2/m", "property": "dielectric response", "method": {"name": "r²SCAN finite displacements for the vibrations and the Born charges, by forces and Berry phases, and HSE06 perturbation theory for the electronic permittivity, at 0 K, in its magnetic order", "program": "dft", "known_error": "In our tests of this method on magnetic insulators in which HSE06 gave a value, most of them with a U, the electronic permittivity was typically 5% from the measured one (12 crystals, whose mean errors reached 10%), and the static one typically 7% (15, many measured at room temperature, whose mean errors reached 21%)."}, "notes": ["Perturbation theory here doesn't take r²SCAN with spin, so the electronic permittivity is HSE06's, on the same structure.", "The indices and the reflectance, at normal incidence, hold well below the gap and above the vibrations, and the polarisability is by Clausius and Mossotti's relation. A single permittivity is a mean over directions, and the single index and the reflectance follow from the mean electronic permittivity. The principal indices are listed lowest first, and the birefringence is their spread.", "Tensors have x along a and y in the plane of a and b, and a Born tensor is that of the atom at its site's listed position, with a row for each direction of the field. An element's sites are numbered in the structure's order.", "The listed frequencies are harmonic, at Γ and transverse, with each degenerate set given once. Stability away from Γ wasn't calculated.", "The values leave out spin–orbit coupling.", "The remaining notes are on the crystal's structure and ground state.", "r²SCAN can choose the wrong magnetic order, or give one to a crystal that really has none."], "caution": "Some of these results are doubtful; see the notes after them.", "values": {"static_permittivity": 6.76, "electronic_permittivity": 2.33, "ionic_permittivity": 4.44, "refractive_index": 1.53, "principal_refractive_indices": [1.489, 1.539, 1.549], "birefringence": 0.06, "reflectance_below_the_gap": 0.043, "electronic_polarisability_Å3_per_formula_unit": 10.0, "static_permittivity_tensor": [[4.5, 0, -1.11], [0, 6.08, 0], [-1.11, 0, 9.72]], "electronic_permittivity_tensor": [[2.4, 0, -0.03], [0, 2.37, 0], [-0.03, 0, 2.22]], "born_charges_e": [{"site": "Cu", "mean": 2.16, "tensor": [[2.29, 0, -0.03], [0, 2.23, 0], [-0.21, 0, 1.95]]}, {"site": "Sn", "mean": 4.0, "tensor": [[4.13, 0, -0.42], [0, 4.26, 0], [0.08, 0, 3.59]]}, {"site": "F1", "mean": -1.08, "tensor": [[-1.86, 0, 0.37], [0, -0.61, 0], [0.3, 0, -0.77]]}, {"site": "F2", "mean": -1.0, "tensor": [[-1.02, 0, 0.05], [0, -0.63, 0], [0.16, 0, -1.35]]}, {"site": "F3", "mean": -1.03, "tensor": [[-0.73, -0.15, -0.09], [-0.26, -1.56, -0.31], [-0.15, -0.3, -0.81]]}], "infrared_active_frequencies_cm-1": [93, 121, 157, 172, 176, 199, 217, 270, 287, 312, 326, 493, 550, 550, 576], "permittivity_that_each_adds": [0.65, 0.16, 1.74, 0.02, 0.13, 0.52, 0.21, 0.06, 0.07, 0.15, 0.15, 0.02, 0.22, 0.26, 0.08], "other_optical_frequencies_cm-1": [74, 92, 125, 131, 198, 209, 232, 268, 285, 297, 350, 450, 477, 511, 608], "highest_polar_longitudinal_frequency_cm-1": 655}, "structure": {"cell": {"a": 8.856, "b": 6.785, "c": 4.556, "beta": 92.6}, "sites": [["Cu", "4i", 0.3836, 0, 0.7397], ["Sn", "2a", 0, 0, 0], ["F", "4i", 0.1692, 0, 0.7283], ["F", "4i", 0.4079, 0, 0.2524], ["F", "8j", 0.1105, 0.2051, 0.2284]], "relaxed_in": "r²SCAN", "starting_structure": "a calculated one from the Alexandria database"}, "ground_state": {"method": "r²SCAN", "program": "dft", "energy_above_hull_meV_per_atom": 49, "magnetic_order": "antiferromagnetic"}, "notes_on_the_results": {"notes": ["Of the 4.44 that the ions add to the mean permittivity, 1.74 comes from the vibration at 157 cm⁻¹ (kinetic energy 78% F and 14% Cu), 0.65 from that at 93 cm⁻¹ (57% Cu, 25% Sn and 18% F) and 0.52 from that at 199 cm⁻¹ (83% F). The polar vibrations' mean frequency, weighted by what each adds and taken over inverse squares, is 155 cm⁻¹.", "The lowest optical vibration's kinetic energy is 93% F, and the highest one's 97% F.", "Where the gap without exact exchange is narrow or closed, as it is here, HSE06's electronic permittivity can be far off.", "The structure's symmetry forbids piezoelectricity.", "For comparison, the crystal was relaxed again and calculated wholly in PBEsol, with a U of 7 eV on Cu. Its volume there is 1.1% larger. Its gap on the k-mesh is then 2.80 eV. That gives a mean electronic permittivity of 2.62 and a static one of 7.99, with the lowest vibration at 71 cm⁻¹. That relaxation, and any run in PBEsol with phonons or Berry phases, count in this record's times, but not in its values.", "The remaining notes are on the crystal's structure and ground state.", "Without a U, the gap in r²SCAN of a compound with moments on an open d shell can be several times too narrow."]}, "run_times": {"this_property": ["r²SCAN finite-difference Γ-point phonons with their ground state (22 atoms, 90 k-points, spin-polarised): 8.3 min on 16 vCPUs (Intel Xeon).", "r²SCAN single point with Berry-phase polarisation, 21 runs (22 atoms, 240 k-points, spin-polarised): 17 s to 2.0 min each on 16 vCPUs, summing to 27 min.", "HSE06 single point (22 atoms, 36 k-points, spin-polarised): 40 s on 16 vCPUs (Intel Xeon).", "HSE06 DFPT permittivity and Born charges with their ground state (22 atoms, 36 k-points, further k-points of its own for the field's response, spin-polarised): 7.7 min on 32 vCPUs (Intel Xeon).", "PBEsol+U single point, 4 runs (22 atoms, spin-polarised): from 10 s (24 k-points, light settings) to 17 s (32 k-points) on 4 vCPUs (AMD EPYC), summing to 52 s.", "PBEsol+U single point (22 atoms, 144 k-points, spin-polarised): 15 s on 16 vCPUs (AMD EPYC).", "PBEsol+U search for the lowest filling of the orbitals, 2 runs (22 atoms, 18 k-points, spin-polarised, light settings): 8 to 58 s each on 4 vCPUs (AMD EPYC).", "PBEsol+U relaxation (22 atoms, 32 k-points, spin-polarised, 8 steps): 20 s on 16 vCPUs (AMD EPYC).", "PBEsol+U single point with band energies, 3 runs (22 atoms, 144 k-points, spin-polarised): from 16 s (bands at 20 k-points) to 24 s (bands at 94 k-points) on 16 vCPUs (AMD EPYC), summing to 58 s.", "PBEsol+U DFPT Γ-point phonons, permittivity and Born charges with their ground state (22 atoms, 36 k-points, further k-points of its own for the field's response, spin-polarised): 1.7 min on 16 vCPUs (Intel Xeon).", "Together these used 15 vCPU-hours."]}}